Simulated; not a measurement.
{"formula": "KCo(SO4)2", "space_group": "C2/m", "property": "band gap", "method": {"name": "HSE06, without phonons or spin–orbit coupling", "program": "dft", "known_error": "In our tests on 44 magnetic insulators of 3d metals, HSE06 missed the measured gap, mostly an edge of absorption, by 0.7 eV on average, and was usually too wide."}, "notes": ["Whether the gap is direct is judged in the zone of the magnetic cell, which is twice as large as the crystal's primitive cell and folds its bands.", "The remaining notes are on the crystal's structure and ground state.", "r²SCAN+U can choose the wrong magnetic order, or give one to a crystal that really has none."], "caution": "The crystal's structure or ground state is in some doubt; see the notes after the results.", "structure": {"cell": {"a": 8.068, "b": 5.18, "c": 7.793, "beta": 95.68}, "sites": [["K", "2a", 0, 0, 0], ["Co", "2c", 0, 0, 0.5], ["S", "4i", 0.3739, 0, 0.6974], ["O", "4i", 0.2437, 0, 0.5501], ["O", "4i", 0.3119, 0, 0.8654], ["O", "8j", 0.0187, 0.2672, 0.3186]], "relaxed_in": "r²SCAN+U (U = 2.3 eV on Co)", "starting_structure": "a calculated one, made by putting other elements into a structure from the Materials Project or the Crystallography Open Database and relaxing it with the learned potential PET-OMat"}, "values": {"band_gap_eV": 2.46, "gap_type": "indirect", "least_direct_gap_eV": 2.49, "sizes_of_the_largest_moments_within_atomic_spheres_μB": {"Co": 3.15}}, "ground_state": {"method": "r²SCAN+U", "program": "dft", "energy_above_hull_meV_per_atom": 0, "band_gap_eV": 1.18, "magnetic_order": "antiferromagnetic", "kind_of_order_is_decided_in_this_method": false}, "notes_on_the_results": {"notes": ["The remaining notes are on the crystal's structure and ground state.", "In its magnetic order, a distortion shifts atoms by up to 0.01 Å, which is averaged out in the structure that is given."]}, "run_times": {"this_property": ["HSE06 single point with band energies (24 atoms, 32 k-points, bands at 1 k-point, spin-polarised): 1.8 min on 16 vCPUs (Intel Xeon)."]}}